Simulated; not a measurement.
{"formula": "Nd3Te4", "space_group": "I-43d", "property": "relaxed structure and ground state", "method": {"name": "PBE", "program": "VASP 6.6.1", "in_general": "The crystal is relaxed with density functional theory in VASP, a plane-wave PAW code, using PBE, a GGA functional, with spin. DFT starts from a learned potential's guess (PET-MAD or PET-OMat) where that lies near the starting structure, and from the starting structure too where the guess goes far. A few collinear magnetic orders are tried wherever a moment survives, and the relaxation keeps the starting symmetry unless such an order lowers it. All this is at 0 K, for perfectly ordered crystals, without zero-point energy, spin–orbit coupling, a Hubbard U or long-range dispersion forces. VASP gives the energies, forces and stresses, and our own optimiser moves the atoms and the cell, with the stress corrected for the finite cutoff.", "caveats": ["Holding 4f in the core can leave false steps in formation energy against La and Lu, which keep it in the valence. We haven't measured them in PBE. A frozen 4f shell overstates the lanthanides' contraction. In our r²SCAN tests against measured cells, insulators' volumes were typically 2% too large with Pr or Nd and 1 to 2% too small with Dy to Tm, against 0.5% too large with Y, La or Lu.", "Our PAW files hold the 4f electrons of Nd in the core, as those of a trivalent ion, so its 4f moments and levels are left out unless a method treats that shell by name."]}, "notes": ["Nd is calculated as trivalent, with its 4f electrons held in the core, so their moment and levels are left out.", "Holding 4f in the core can leave false steps in formation energy against La and Lu, which keep it in the valence. We haven't measured them in PBE. A frozen 4f shell overstates the lanthanides' contraction. In our r²SCAN tests against measured cells, insulators' volumes were typically 2% too large with Pr or Nd and 1 to 2% too small with Dy to Tm, against 0.5% too large with Y, La or Lu."], "structure": {"cell": {"a": 9.551}, "sites": [["Nd", "12a", 0.375, 0, 0.25], ["Te", "16c", 0.0744, 0.0744, 0.0744]], "relaxed_in": "PBE", "starting_structure": "a measured one from the Crystallography Open Database", "before_relaxation": {"space_group": "I-43d", "cell": {"a": 9.43}, "sites": [["Nd", "12a", 0.375, 0, 0.25], ["Te", "16c", 0.083, 0.083, 0.083]]}}, "values": {"volume_Å3_per_atom": 31.11, "density_g_per_cm3": 7.19, "formation_energy_eV_per_atom": -1.429, "band_gap_eV": 0.0, "magnetic_order_without_4f_moments": "none"}, "measured": ["Measured at an unlisted temperature: a = 9.430 Å (Inorganic Materials (USSR) 2, 1506, 1966; COD 1539507). The relaxed volume is 3.9% larger. In the measured cell, the relaxed fractional coordinates put every atom within 0.14 Å of its measured place."], "notes_on_the_results": {"notes": ["Relaxed Nd₃Te₄: space group I-43d, 14 atoms in the primitive cell, 31.11 Å³ per atom, 7.19 g/cm³", "Neighbours: Nd has 8 Te (4 at 3.22 and 4 at 3.40 Å). Te has 6 Nd (3 at 3.22 and 3 at 3.40 Å).", "Formation energy: −1.429 eV per atom, from double hcp Nd (space group P6_3/mmc) and trigonal Te (space group P3_121).", "Magnetism: no moments. No lower state came from starting with parallel spins. Nd's 4f moment is left out, since its 4f electrons are held in the core.", "Band gap (PBE): none, so it is a metal. The density of states at the Fermi level, averaged over about 0.1 eV, is 0.74 per eV per atom."]}, "run_times": {"this_calculation": ["VASP, PBE single point, 4 runs (14 atoms): from 22 s (3×3×3 k-mesh, spin-polarised, light settings) to 50 s (4×4×4 k-mesh, spin-polarised, light settings) on 16 vCPUs, summing to 2.2 min.", "The learned potential PET-OMat, finite-difference Hessian to precondition DFT's relaxation (14 atoms): 8 s on 4 vCPUs (Intel Xeon).", "VASP, PBE relaxation (14 atoms, 4×4×4 k-mesh, 2 steps): 49 s on 16 vCPUs (Intel Xeon).", "VASP, PBE single point with band energies (14 atoms, 5×5×5 k-mesh, bands at 32 k-points): 1.7 min on 16 vCPUs (Intel Xeon).", "Together these used 77 vCPU-minutes."]}}